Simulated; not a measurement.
{"formula": "RhNbO4", "space_group": "I4_1md", "property": "band gap under pressure", "method": {"name": "r²SCAN, from cells of slightly less and more volume with the shape and atoms relaxed, at 0 K", "program": "dft", "known_error": "In our tests of r²SCAN on nine mostly stiff crystals without moments, the gap's dE/d ln V was on average 1.0 eV from the measured one and its dE/dP 7 meV per GPa, though a soft crystal's error per GPa can be many times that."}, "notes": ["The remaining notes are on the crystal's structure and ground state.", "In our tests on compounds of Rh, Ir, Pd, Pt or Au with oxygen or a halogen, the gap in r²SCAN was typically 30 to 50% narrower than HSE06's, which may itself be too wide."], "caution": "Some of these results are doubtful; see the notes after them.", "values": {"gap_slope_with_pressure_meV_per_GPa": 3.5, "gap_slope_with_log_volume_eV": -0.84, "least_direct_gap_slope_with_log_volume_eV": -0.74, "hydrostatic_bulk_modulus_GPa": 241}, "structure": {"cell": {"a": 6.702, "c": 5.99}, "sites": [["Rh", "4a", 0, 0, 0], ["Nb", "4a", 0, 0, 0.4831], ["O", "8b", 0, 0.1955, 0.7423], ["O", "8b", 0, 0.2043, 0.2599]], "relaxed_in": "r²SCAN", "starting_structure": "a calculated one from the Materials Project"}, "ground_state": {"method": "r²SCAN", "program": "dft", "energy_above_hull_meV_per_atom": 12, "band_gap_eV": 1.23, "magnetic_order": "none"}, "notes_on_the_results": {"notes": ["With 2% less and more volume (steps of 0.02 in ln V), and the shape and atoms relaxed, the pressure changes by +5.06 and −4.57 GPa, which is a bulk modulus of 241 GPa. Each 1% of volume changes a by 0.35% and c by 0.31%.", "The r²SCAN gap changes by +16 meV when squeezed and by −18 meV when stretched, so dE/d ln V is −0.84 eV and dE/dP is 3.5 meV per GPa.", "The least direct gap changes by +14 meV when squeezed and by −15 meV when stretched, so its dE/d ln V is −0.74 eV and its dE/dP is 3.1 meV per GPa.", "A slope of under 1 eV in the volume is within the method's error, so even its sign is unsure.", "The remaining notes are on the crystal's structure and ground state.", "The crystal lies 12 meV per atom above another structure of this formula, one from our own calculations in space group P-42_1m."]}, "run_times": {"this_property": ["r²SCAN relaxation in a fixed cell, 5 runs (12 atoms, 7×7×7 k-mesh): from 8 s (1 step) to 14 s (5 steps) on 16 vCPUs (AMD EPYC), summing to 55 s.", "r²SCAN single point with band energies, 3 runs (12 atoms, 4×4×4 k-mesh, bands at 43 k-points): 15 s each on 4 vCPUs (AMD EPYC), summing to 45 s.", "Together these used 18 vCPU-minutes."]}}